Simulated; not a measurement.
{"material": "amorphous LaAlO₃", "defect": "C in place of O", "method": "These results are calculated by density functional theory, in the hybrid HSE06 unless a key names another functional. The film is modelled by 6 periodic cells, with no surface, which were chosen from 8 for a low energy and a wide gap. First the learned potential PET-MAD-S 1.6 quenched them from the melt at about 60 K/ps, with springs to keep hot anions from pairing. r²SCAN then aged each by keeping whichever of over 100 local disturbances lowered it, and r²SCAN+rVV10 relaxed it to zero stress. Plain r²SCAN then relaxed its atoms once more. Each site is a random O atom of a cell. The film only relaxes about the defect, and isn't melted or annealed with it, so an impurity that was there during growth may be bonded otherwise. Our plane-wave PAW DFT code relaxed each charge at fixed volume and spin, first in r²SCAN (500 eV) from distorted starts and from the neighbouring charges' structures, and then in HSE06 (450 eV) from the best of those, at the k-point (¼, ¼, ¼), with Γ too for the band edges. Spin–orbit coupling and zero-point motion are left out. Charged cells have Kumagai and Oba's correction, and vertical levels that of Gake et al., both in our own code, with the film's dielectric constants from perturbation theory in r²SCAN, at Γ in one to three of its cells.", "known_error": "In our tests, mostly on vacancies, H and main-group guests in oxides and nitrides, a site's thermodynamic level in HSE06 moved by 0.05 eV in VASP at the same structures (root mean square), by 0.2 in a cell four times as large, and by 0.2 with 60% more starts, which moved a mean of six sites by 0.1. Most hardly moved, and a few by 1 eV or more. Those starts moved HSE06's vertical levels by 0.4 eV, and formation energies in both HSE06 and r²SCAN by 0.2, apart from two sites in Si₃N₄. Where we compared them, HSE06's gaps of such cells lay from about 1.5 eV under measured ones (SiO₂ and AlN) to about 1 over (Nb₂O₅), so whether a level near an edge is in a real film's gap isn't settled.", "check_against_measurements": "In HSE06, eleven vertical levels in amorphous oxides were 0.9 eV from measured absorption, photoemission and detrapping energies (root mean square), which misses our bar of 0.6, though an absorption also has the attraction that these leave out. The error in a change was 1.2 eV, against 2.1 for predicting none. HSE06's thermodynamic levels in two silicate glasses failed against redox potentials in melts: under 80% of pairs were in order, and changes were worse than predicting none. A melt compensates each charge and these cells don't, and the errors follow the defect's charge, by about 1 eV for each unit.", "definitions": "A level is the Fermi level at which two relaxed charges are equal in energy, whatever barrier lies between them. A vertical level keeps the atoms of its first charge, and has no attraction between electron and hole. Each method's edges are its own highest filled and lowest empty levels of the same cell with nothing added. They can be tail states, and they and the film's own traps can lie on the miscoordinated atoms that a fast quench leaves. U is the level at which a charge gains an electron less that at which it loses one. It is given only at sites where every carrier is on or beside the defect, so its mean needn't be the difference of the mean levels. A carrier counts as spread if under about half of it lies in a sphere of 15 atoms' volume. So small a cell can't hold a shallow, hydrogen-like state. A state with no unpaired electron is spin-restricted. Each method has its own state of each charge, which is the lowest that it found, except that one with a spread carrier has to be 0.7 eV lower to count, and one with a carrier trapped elsewhere 0.5 eV. Charges that weren't tried can be lower, as the film itself can trap further carriers. A bond is any contact within 0.45 Å of the covalent radii's sum that no third atom bridges at over 80°. Formation energies have the Fermi level at the method's own valence edge, and exchange atoms with graphite and O₂ molecules. They leave out what the glass itself gained, where undoing the defect shows a gain. An atom's spin or share is that in its Voronoi cell.", "charges_tried": ["+2", "+1", "0", "−1", "−2"], "site": "3 of 6", "place_angstrom": [2.44, 10.52, 6.48], "bonds_of_the_O_that_was_there_in_r2scan": "La at 2.34, La at 2.38, La at 2.69, La at 2.87 Å", "the_host_cells_atoms_by_number_of_bonds_in_r2scan": {"Al": {"4": 19, "5": 2}, "La": {"6": 5, "7": 14, "8": 1, "9": 1}, "O": {"3": 23, "4": 38, "5": 2}}, "structure_before_relaxing_made_from_the_r2scan_host": {"lattice_angstrom": [[11.332, 0.289, -0.009], [0.288, 11.696, -0.043], [-0.014, -0.048, 11.391]], "positions_angstrom": {"Al1": [4.22, 6.89, 7.41], "Al2": [6.36, 9.76, 7.39], "Al3": [9.14, 10.61, 2.64], "Al4": [6.61, 5.69, 11.42], "Al5": [6.02, 2.15, 4.17], "Al6": [5.39, 3.03, 1.18], "Al7": [9.27, 9.07, 5.25], "Al8": [6.73, 0.78, 8.24], "Al9": [10.69, 9.24, 0.41], "Al10": [2.46, 10.74, 2.76], "Al11": [7.41, 11.11, 5.25], "Al12": [1.83, 2.21, 9.28], "Al13": [9.64, 5.77, 4.71], "Al14": [2.27, 3.76, 0.57], "Al15": [2.52, 9.67, 0.08], "Al16": [8.37, 2.14, 6.21], "Al17": [7.69, 10.4, 10.29], "Al18": [0.33, 8.42, 3.4], "Al19": [1.83, 5.72, 2.81], "Al20": [10.42, 1.6, 8.35], "Al21": [4.08, 7.48, 1.73], "La22": [7.16, 7.53, 2.71], "La23": [0.74, 7.24, 6.71], "La24": [10.28, 5.28, 1.05], "La25": [4.07, 8.84, 4.82], "La26": [1.41, 10.44, 8.62], "La27": [11.18, 1.09, 0.65], "La28": [5.16, 8.24, 10.09], "La29": [1.58, 6.44, 10.12], "La30": [5.7, 11.02, 2.06], "La31": [7.32, 6.85, 6.57], "La32": [8.86, 7.44, 9.9], "La33": [4.57, 4.0, 8.62], "La34": [3.71, 0.55, 6.22], "La35": [1.33, 3.65, 6.16], "La36": [4.19, 0.34, 10.24], "La37": [10.05, 4.83, 7.87], "La38": [11.36, 0.13, 5.2], "La39": [4.44, 5.01, 4.81], "La40": [2.5, 2.06, 3.14], "La41": [8.19, 2.7, 10.36], "La42": [8.75, 2.63, 3.09], "O43": [0.9, 5.41, 8.15], "O44": [11.14, 5.66, 5.6], "O45": [5.4, 5.62, 7.05], "O46": [6.68, 6.4, 9.81], "O47": [0.99, 8.23, 8.74], "O48": [1.59, 5.32, 1.06], "O49": [2.4, 3.65, 10.2], "O50": [7.17, 2.9, 5.22], "O51": [5.68, 11.31, 8.11], "O52": [1.12, 2.66, 1.25], "O53": [5.78, 10.42, 5.69], "O54": [2.11, 4.34, 3.9], "O55": [7.66, 9.73, 2.36], "O56": [4.38, 2.38, 4.61], "O57": [1.89, 9.23, 3.41], "O58": [7.91, 9.44, 6.34], "O59": [3.21, 10.84, 1.17], "O60": [9.77, 1.91, 5.15], "O61": [5.22, 8.37, 7.45], "O62": [3.37, 9.92, 9.95], "O63": [4.96, 8.77, 2.56], "O64": [3.75, 3.53, 1.46], "O65": [8.91, 7.47, 4.58], "O66": [0.89, 0.22, 2.89], "O67": [9.0, 2.55, 7.82], "O68": [10.5, 9.46, 2.22], "O69": [1.67, 1.52, 5.32], "O70": [3.71, 6.55, 9.04], "O71": [6.22, 3.98, 11.37], "O72": [3.38, 6.54, 3.02], "O73": [3.4, 4.09, 6.66], "O74": [10.83, 7.5, 11.33], "O75": [9.23, 0.47, 2.06], "O76": [9.17, 9.74, -0.37], "O77": [10.13, 1.41, 10.04], "O78": [1.7, 0.75, 10.23], "O79": [11.07, 11.86, 7.42], "O80": [11.04, 9.12, 5.07], "O81": [8.59, 5.1, 5.97], "O82": [5.89, 6.99, 4.61], "O83": [8.08, 6.33, 0.85], "O84": [9.42, 4.93, 10.08], "O85": [7.49, 0.6, 6.64], "O86": [9.46, 3.07, 0.93], "O87": [0.76, 9.86, 11.37], "O88": [0.43, 2.48, 8.23], "O89": [7.25, 9.23, 8.97], "O90": [6.58, 0.5, 3.95], "O91": [6.18, 2.37, 8.69], "O92": [3.1, 7.04, 6.08], "O93": [3.8, 11.29, 3.76], "O94": [7.56, 0.32, 9.71], "O95": [3.06, 8.03, 0.41], "O96": [5.42, 6.73, 0.87], "O97": [9.02, 10.65, 4.44], "O98": [5.25, 1.35, 0.69], "O99": [0.45, 6.73, 3.13], "O100": [9.46, 4.92, 3.2], "O101": [3.29, 1.79, 8.36], "O102": [9.52, 7.13, 7.76], "O103": [6.15, 10.3, -0.23], "O104": [6.32, 3.06, 2.68], "C105": [2.44, 10.52, 6.48]}}, "gap_in_hse06_ev": 5.32, "gap_in_r2scan_ev": 4.25, "levels": [{"charges": "+2/+1", "above_valence_edge_in_hse06_ev": 3.05, "below_conduction_edge_in_hse06_ev": 2.27, "above_valence_edge_in_r2scan_ev": 2.27}, {"charges": "+1/0", "above_valence_edge_in_hse06_ev": 4.5, "below_conduction_edge_in_hse06_ev": 0.82, "above_valence_edge_in_r2scan_ev": 3.68}, {"charges": "0/−1", "above_valence_edge_in_hse06_ev": 3.22, "below_conduction_edge_in_hse06_ev": 2.11, "above_valence_edge_in_r2scan_ev": 2.45, "notes_on_hse06": ["Here neither charge is the lowest anywhere in the gap."]}, {"charges": "−1/−2", "above_valence_edge_in_hse06_ev": 3.76, "below_conduction_edge_in_hse06_ev": 1.56, "above_valence_edge_in_r2scan_ev": 3.04}, {"charges": "+1/−1", "above_valence_edge_in_hse06_ev": 3.86, "below_conduction_edge_in_hse06_ev": 1.47, "above_valence_edge_in_r2scan_ev": 3.06}, {"charges": "+1/−2", "above_valence_edge_in_hse06_ev": 3.82, "below_conduction_edge_in_hse06_ev": 1.5, "above_valence_edge_in_r2scan_ev": 3.06}], "vertical_levels": [{"from_charge": "+2", "to_charge": "+1", "above_valence_edge_in_hse06_ev": 4.33, "below_conduction_edge_in_hse06_ev": 0.99}, {"from_charge": "+1", "to_charge": "+2", "above_valence_edge_in_hse06_ev": 1.93, "below_conduction_edge_in_hse06_ev": 3.4}, {"from_charge": "+1", "to_charge": "0", "above_valence_edge_in_hse06_ev": 4.88, "below_conduction_edge_in_hse06_ev": 0.44}, {"from_charge": "0", "to_charge": "+1", "above_valence_edge_in_hse06_ev": 1.6, "below_conduction_edge_in_hse06_ev": 3.72}, {"from_charge": "0", "to_charge": "−1", "above_valence_edge_in_hse06_ev": 4.2, "below_conduction_edge_in_hse06_ev": 1.12}, {"from_charge": "−1", "to_charge": "0", "above_valence_edge_in_hse06_ev": 2.22, "below_conduction_edge_in_hse06_ev": 3.11}, {"from_charge": "−1", "to_charge": "−2", "above_valence_edge_in_hse06_ev": 4.68, "below_conduction_edge_in_hse06_ev": 0.65}, {"from_charge": "−2", "to_charge": "−1", "above_valence_edge_in_hse06_ev": 2.78, "below_conduction_edge_in_hse06_ev": 2.54}], "u_by_charge_in_hse06_ev": {"+1": 1.44, "0": -1.28, "−1": 0.54}, "states_in_hse06": [{"charge": "+2", "unpaired_electrons": 0, "carriers": "on or beside the defect", "lowest_of_the_charges_tried_at_fermi_levels": "below 3.05 eV", "formation_energy_in_r2scan_ev": 2.33, "correction_included_in_hse06_ev": 0.32, "bonds_of_the_added_C": "O at 1.24, La at 2.44, La at 2.67, La at 2.71 Å", "new_bonds_between_anions": ["O92–C105 at 1.24 Å"], "unpaired_electrons_tried_in_either_method": [0, 2], "starts": {"HSE06": 1, "r²SCAN": 18}, "largest_force_ev_per_angstrom": 0.025, "relaxed_positions_of_atoms_that_moved_over_0.15_angstrom": {"Al1": [4.21, 6.77, 7.32], "Al5": [5.94, 2.29, 4.21], "Al11": [7.35, 11.25, 5.18], "Al12": [1.96, 2.46, 9.08], "La26": [1.22, 10.44, 8.81], "La31": [7.35, 6.7, 6.49], "La33": [4.84, 4.14, 8.95], "La34": [3.86, 0.68, 6.19], "La35": [1.69, 3.8, 6.22], "La38": [11.18, 0.31, 5.1], "La39": [4.55, 5.13, 4.5], "O43": [1.06, 5.37, 8.08], "O44": [11.25, 5.53, 5.63], "O45": [5.22, 5.36, 6.93], "O46": [6.61, 6.26, 9.76], "O47": [0.86, 8.16, 8.82], "O56": [4.33, 2.6, 4.75], "O58": [7.93, 9.17, 6.44], "O61": [5.22, 8.25, 7.31], "O73": [3.1, 6.75, 5.97], "O75": [9.32, 0.51, 2.25], "O77": [10.28, 1.35, 9.99], "O78": [2.05, 0.88, 9.83], "O79": [11.2, 11.94, 7.34], "O82": [5.98, 6.89, 4.51], "O88": [0.46, 2.6, 8.14], "O90": [6.46, 0.64, 3.95], "O92": [2.06, 9.42, 6.58], "O101": [3.24, 2.68, 7.84], "O104": [6.22, 3.21, 2.72], "C105": [2.82, 10.4, 6.67]}}, {"charge": "+1", "unpaired_electrons": 1, "carriers": "on or beside the defect", "lowest_of_the_charges_tried_at_fermi_levels": "above 3.05 eV and below 3.82 eV", "formation_energy_in_r2scan_ev": 4.59, "correction_included_in_hse06_ev": 0.06, "bonds_of_the_added_C": "O at 1.33, La at 2.32, La at 2.60, La at 2.62, La at 2.90 Å", "new_bonds_between_anions": ["O92–C105 at 1.33 Å"], "atoms_with_most_spin": [{"atom": "C105", "spin": 0.59}, {"atom": "O92", "spin": 0.18, "from_the_added_atom_angstrom": 1.3, "bonds": "C at 1.33, La at 2.44, La at 2.51, La at 2.58 Å"}], "unpaired_electrons_tried_in_either_method": [1, 3], "starts": {"HSE06": 1, "r²SCAN": 20}, "largest_force_ev_per_angstrom": 0.023, "relaxed_positions_of_atoms_that_moved_over_0.15_angstrom": {"Al1": [4.21, 6.75, 7.32], "Al12": [1.98, 2.47, 9.05], "La31": [7.34, 6.71, 6.49], "La33": [4.86, 4.14, 8.95], "La35": [1.72, 3.88, 6.21], "La39": [4.55, 5.13, 4.49], "O45": [5.25, 5.36, 6.95], "O46": [6.61, 6.26, 9.78], "O47": [0.84, 8.15, 8.86], "O49": [2.54, 3.73, 10.23], "O56": [4.36, 2.64, 4.75], "O58": [7.91, 9.22, 6.42], "O61": [5.22, 8.23, 7.32], "O69": [1.66, 1.73, 5.34], "O73": [3.1, 6.67, 5.98], "O77": [10.28, 1.43, 10.04], "O78": [2.11, 0.87, 9.72], "O82": [6.01, 6.86, 4.5], "O88": [0.46, 2.61, 8.14], "O90": [6.45, 0.61, 3.98], "O91": [6.11, 2.24, 8.81], "O92": [2.04, 9.34, 6.55], "O93": [3.81, 11.51, 3.69], "O97": [8.87, 10.6, 4.45], "O101": [3.24, 2.75, 7.82], "O104": [6.26, 3.18, 2.74], "C105": [2.66, 10.5, 6.46]}}, {"charge": "0", "unpaired_electrons": 2, "carriers": "on or beside the defect", "formation_energy_in_r2scan_ev": 8.28, "bonds_of_the_added_C": "La at 2.65, La at 2.72, La at 2.81, La at 2.84, La at 3.23 Å", "atoms_with_most_spin": [{"atom": "C105", "spin": 1.64}], "other_minima": [{"uncorrected_energy_over_this_in_hse06_ev": 0.6, "unpaired_electrons": 0}], "unpaired_electrons_tried_in_either_method": [0, 2], "starts": {"HSE06": 2, "r²SCAN": 20}, "largest_force_ev_per_angstrom": 0.029, "relaxed_positions_of_atoms_that_moved_over_0.15_angstrom": {"La23": [0.86, 7.35, 6.72], "La26": [1.14, 10.43, 8.86], "O47": [0.83, 8.21, 8.83], "C105": [2.37, 10.2, 6.52]}}, {"charge": "−1", "unpaired_electrons": 1, "carriers": "on or beside the defect", "formation_energy_in_r2scan_ev": 10.72, "correction_included_in_hse06_ev": 0.11, "bonds_of_the_added_C": "La at 2.53, La at 2.57, La at 2.60, La at 2.71 Å", "atoms_with_most_spin": [{"atom": "C105", "spin": 0.8}], "unpaired_electrons_tried_in_either_method": [1], "starts": {"HSE06": 1, "r²SCAN": 18}, "largest_force_ev_per_angstrom": 0.025, "relaxed_positions_of_atoms_that_moved_over_0.15_angstrom": {"La23": [0.89, 7.37, 6.7], "La26": [1.26, 10.44, 8.71], "O102": [9.37, 7.09, 7.81], "C105": [2.37, 10.3, 6.45]}}, {"charge": "−2", "unpaired_electrons": 0, "lowest_of_the_charges_tried_at_fermi_levels": "above 3.82 eV", "formation_energy_in_r2scan_ev": 13.76, "correction_included_in_hse06_ev": 0.44, "bonds_of_the_added_C": "La at 2.38, La at 2.43, La at 2.49, La at 2.57 Å", "unpaired_electrons_tried_in_either_method": [0], "starts": {"HSE06": 1, "r²SCAN": 8}, "largest_force_ev_per_angstrom": 0.014, "relaxed_positions_of_atoms_that_moved_over_0.15_angstrom": {"La23": [0.86, 7.35, 6.71], "La25": [3.91, 9.0, 4.96], "La38": [11.49, 0.08, 5.27], "O56": [4.42, 2.5, 4.53], "O82": [6.01, 6.75, 4.52]}}]}